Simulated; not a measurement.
{"formula": "CuIn2Te4", "space_group": "C2/m", "property": "plasma frequency and Fermi velocity", "method": {"name": "r²SCAN+rVV10", "program": "The DFT code and BoltzTraP2 26.3.1", "known_error": "In our tests on 28 metals, its plasma frequencies missed the measured ones by 13% in the median and were mostly too high, most of all in the magnets Fe and FeSn, at 1.7 and 2.6 times the measured."}, "notes": ["BoltzTraP2 interpolated the bands from 774 irreducible k-points. The sums over the Fermi surface are at 300 K, without spin–orbit coupling. The plasma frequency is Drude's, unscreened. All electrons are taken to have one mean free path λ, which isn't calculated. Correlations that make electrons heavier are left out."], "values": {"plasma_frequency_eV": 2.52, "rms_fermi_velocity_1e5_m_per_s": 6.18, "resistivity_times_mean_free_path_1e-16_ohm_m2": 49.4, "lowest_plasma_frequency_eV": 0.95, "highest_plasma_frequency_eV": 3.13, "resistivity_times_mean_free_path_along_best_axis_1e-16_ohm_m2": 33.2, "resistivity_times_mean_free_path_along_worst_axis_1e-16_ohm_m2": 277}, "structure": {"cell": {"a": 13.455, "b": 4.137, "c": 7.637, "beta": 102.58}, "sites": [["Cu", "2a", 0, 0, 0], ["In", "4i", 0.3129, 0, 0.3449], ["Te", "4i", 0.1095, 0, 0.4051], ["Te", "4i", 0.377, 0, 0.0228]], "relaxed_in": "r²SCAN+rVV10", "starting_structure": "a calculated one from the Alexandria database"}, "ground_state": {"method": "r²SCAN+rVV10", "program": "dft", "energy_above_hull_meV_per_atom": 87, "magnetic_order": "none"}, "notes_on_the_results": {"notes": ["The plasma frequency is 3.13 eV at 2° from a, 2.89 along b and 0.95 at 2° from the normal to the ab plane, with a root mean square of 2.52. On their own k-mesh, these sums have 0.19 states per eV and atom at the Fermi level.", "The resistivity times λ is 33.2 × 10⁻¹⁶ Ω m² along a, 36.9 along b and 277 normal to the ab plane, with a harmonic mean of 49.4."]}, "run_times": {"this_property": ["r²SCAN+rVV10 single point with band energies, 5 runs (7 atoms, 225 k-points): from 14 s (bands at 121 k-points) to 35 s (bands at 282 k-points) on 16 vCPUs (Intel Xeon), summing to 1.9 min.", "BoltzTraP2, band interpolation and Boltzmann transport, 3 runs (7 atoms, 3 bands): from 2 s (121 irreducible k-points) to 3 s (774 irreducible k-points) on 4 vCPUs (AMD EPYC), summing to 8 s.", "Together these used 31 vCPU-minutes."]}}